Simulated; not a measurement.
{"property": "XPS core-level shifts at a defect", "host": "bulk hexagonal BN", "formula": "BN", "space_group": "P6_3/mmc", "defect": "a vacancy of N next to an interstitial H", "symbol": "v_N–H_i(0)", "charge": 0, "series": ["Core-level shifts of the host's atoms around an interstitial guest next to a vacancy of N in bulk hexagonal BN"], "method": "Every value is calculated by DFT, and not measured, in the plane-wave PAW program VASP 6.6.1. The cell has 168 sites, on the measured lattice (Wyckoff, Crystal Structures, volume 1, 1963), with one mean-value k-point, a cutoff of 410 eV and the PAW files B_GW, H and N. The start is the lowest state of this charge in an earlier search of many sites, shapes and spins, in r²SCAN and HSE06. Its relaxation is in the meta-GGA r²SCAN, as a closed shell. That state's bonds, charges and core levels are used to choose at most three atoms, within 5.5 Å of the defect. On that structure, r²SCAN, the screened hybrid HSE06 and the GGA PBEsol give each one's binding energy as the difference of two total energies (ΔSCF), without and with a whole core hole. Its electron leaves the cell, the valence electrons relax, and the atoms and the other core electrons are held. The hole has no spin, and there is no spin–orbit coupling. Such an energy holds a constant of the PAW file, so only its shift is given, from a reference in the same supercell. Our own code aligns each cell with the perfect one by its far atoms' core levels, and takes out the potential of a charged defect's images, as Kumagai and Oba's point charges (Phys. Rev. B 89, 195205) in the crystal's calculated static permittivity. Bader charges are from critic2, with the smooth valence density summed in the whole density's basins, so they can differ from all-electron ones. The warm-ups start from neutral atoms' density, which in a charged cell draws a harmless warning from VASP's mixer (BRMIX).", "definitions": "A positive shift is to a higher binding energy. It's that between two peaks of one sample, with one Fermi level, in the limit of few defects. A defect that moves the Fermi level also moves all the peaks together, which isn't counted. A charged defect's own potential is counted, with no screening by free carriers or by a nearby defect of the other sign. The initial-state part is from the Kohn–Sham core level in the ground state, and the screening part is the rest, which is negative where the electrons screen the hole better than at the reference. The final state is the one that an SCF with a closed shell reached, and there are no satellites, widths or intensities. Few atoms lie beside a dilute defect, so a shift doesn't show that its peak could be seen. A small v is a vacancy.", "lab_check": "This method missed its lab check, whose mark was a mean miss of 25%. On 36 shifts of a host's atom with one or two known bonds changed, r²SCAN's mean miss was 0.63 eV, or 56% of the measured shifts' mean size (59% in HSE06 and 52% in PBEsol). Of the 34 that were measured at 0.3 eV or more, it gave 33 the right sign and 1 almost no shift, but it gave the smaller shift of Si–H in silicon the wrong sign. All are lines of O, C, Si, Ge or As, so no metal's line was checked, and none was measured at a lone defect in a bulk crystal. They are of the same bond at a surface, at an interface or in a film, where its strain, screening and charge differ. Our shift was too large in 13 of the 14 where our defect was charged (mostly O–H), and too small in 15 of the 22 where it was neutral. On 6 shifts between two forms of a guest, mostly in heavily doped or implanted samples, r²SCAN's mean miss was 2.55 eV (89%), with every sign right. Most of that miss is from two shifts in SiO₂ between forms of opposite charge, which it made about 2.5 times too large.", "known_error": "In our tests in r²SCAN, a cell about twice as large moved 35 shifts at 16 charged defects by a mean 0.02 eV (1.5% of their mean size) and at most 0.08, and 12 shifts at 6 neutral ones by a mean 0.04 eV (6%) and at most 0.15, at a deep defect in silicon. A cutoff of 600 eV with harder PAW files for the light elements moved 20 shifts by a mean 0.01 eV (0.7%). Like atoms' core levels in the perfect cells differ by up to 0.04 eV, and mostly by under 0.01, so a shift of under 0.1 eV means little. Searching 61 defects again, with three times the random moves, found a lower state at 7 of their 183 stable charges (4%).", "notes": ["Any electrons in the empty site are counted in its neighbours' Bader charges, and can be shared out unevenly among like atoms, so only their sum is reliable.", "H has no core level.", "In our test on one pair of gas molecules, the frozen core of this PAW file for B made the B 1s shift 7% larger than all-electron ΔSCF's in PySCF."], "lines": [{"line": "B 1s", "atom": "B2", "which": "the B whose bonds the defect changes most, or one of several such, which is on or near a site of its own, 1.2 Å from the nearest part of the defect", "neighbours_in_r²SCAN": "1 H at 1.18 Å and 2 N at 1.43 Å", "Bader_charge_in_r²SCAN_e": 2.09, "against": "the line of B in the perfect crystal", "shift_eV": {"r²SCAN": -0.67, "HSE06": -0.66, "PBEsol": -0.67}, "agreement_between_methods": "The three methods agree on the sign. They span 0.01 eV, or 2% of their mean size.", "parts_in_r²SCAN_eV": {"initial_state": -0.41, "screening": -0.26}, "alignment_and_images_included_in_r²SCAN_eV": -0.04, "reference_sites_in_r²SCAN": [{"neighbours": "3 N at 1.45 Å", "Bader_charge_e": 2.22}]}, {"line": "N 1s", "atom": "N9", "which": "of the N at and around the defect, the one with the largest initial-state shift, which is on or near a site of its own, 2.4 Å from the nearest part of the defect", "neighbours_in_r²SCAN": "3 B at 1.46 to 1.51 Å", "Bader_charge_in_r²SCAN_e": -2.19, "against": "the line of N in the perfect crystal", "shift_eV": {"r²SCAN": 0.15, "HSE06": 0.16, "PBEsol": 0.15}, "agreement_between_methods": "The three methods agree on the sign. They span 0.01 eV, or 7% of their mean size.", "parts_in_r²SCAN_eV": {"initial_state": 0.4, "screening": -0.25}, "alignment_and_images_included_in_r²SCAN_eV": -0.04, "reference_sites_in_r²SCAN": [{"neighbours": "3 B at 1.45 Å", "Bader_charge_e": -2.22}]}, {"line": "B 1s", "atom": "B4", "which": "of the B at and around the defect, the one with the largest initial-state shift, which is on or near a site of its own, 1.3 Å from the nearest part of the defect", "neighbours_in_r²SCAN": "2 N at 1.44 to 1.51 Å", "Bader_charge_in_r²SCAN_e": 1.49, "against": "the line of B in the perfect crystal", "shift_eV": {"r²SCAN": -0.12, "HSE06": -0.02, "PBEsol": 0.0}, "agreement_between_methods": "The three methods don't settle the sign, as at least one is within 0.1 eV of zero. They span 0.12 eV.", "parts_in_r²SCAN_eV": {"initial_state": 0.68, "screening": -0.8}, "alignment_and_images_included_in_r²SCAN_eV": -0.04, "reference_sites_in_r²SCAN": [{"neighbours": "3 N at 1.45 Å", "Bader_charge_e": 2.22}]}], "structure_in_r²SCAN": {"shape": "One H lies between the sites, with 1 B at 1.18 Å. A 3-fold site of N is empty, 1.48 Å from the H.", "largest_force_eV_per_Å": 0.02, "triplet_above_the_closed_shell_at_this_structure_and_k_point_eV": 3.38, "nearest_and_most_shifted_atoms": {"columns": "atom, x, y and z (Å from the defect's middle), Bader charge (e), and initial-state shift (eV; B 1s and N 1s) from its own site in the perfect crystal, or for one of the defect's own atoms from its reference", "rows": ["H1 0.306 -0.200 -0.644 -0.65 –", "B2 1.054 -0.624 0.161 +2.09 -0.41", "B3 -0.478 1.497 0.823 +1.49 +0.64", "B4 -1.524 -0.330 0.822 +1.49 +0.68", "N5 0.971 -2.007 0.534 -2.22 -0.19", "N6 2.204 0.147 0.536 -2.22 -0.16", "B7 -0.302 0.198 -2.839 +2.22 +0.00", "N8 0.830 2.227 0.734 -2.19 +0.40", "N9 -1.507 -1.835 0.737 -2.19 +0.40", "N10 0.950 -0.525 -2.933 -2.21 -0.11", "N11 -1.628 2.361 0.739 -2.23 -0.03", "N12 -2.844 0.241 0.734 -2.23 -0.02", "B13 2.137 1.577 0.640 +2.22 +0.07", "B14 -0.299 -2.658 0.644 +2.22 +0.07", "N15 -1.556 -0.522 -2.779 -2.22 -0.02", "N16 -0.305 1.643 -2.776 -2.22 -0.02", "B17 -2.891 1.679 0.714 +2.23 -0.20", "B18 0.868 3.717 0.703 +2.21 +0.36", "B19 -2.776 -2.611 0.696 +2.21 +0.35"]}, "primitive_cell_Å": ["2.5040 0.0000 0.0000", "-1.2520 2.1685 0.0000", "0.0000 0.0000 6.6610"], "supercell_matrix": [[-2, 3, -1], [-2, 3, 1], [5, 3, -1]], "nearest_image_Å": 12.8}, "run_times": ["r²SCAN relaxation in VASP, with core levels and a triplet's single point (168 atoms): 764 s on 16 vCPUs (AMD EPYC).", "r²SCAN relaxation of the perfect cell in VASP, with core levels (168 atoms): 107 s on 16 vCPUs (AMD EPYC).", "r²SCAN single point in VASP, and its Bader charges in critic2, 2 runs (168 atoms): 145 to 213 s each on 16 vCPUs (AMD EPYC).", "r²SCAN single points without a core hole and with each, in VASP, from a semilocal warm-up, 3 runs (168 atoms): 347 to 498 s each on 16 vCPUs (AMD EPYC, Intel Xeon).", "HSE06 single point without a core hole, in VASP, from a semilocal warm-up, 2 runs (168 atoms): 400 to 569 s each on 16 vCPUs (AMD EPYC, Intel Xeon).", "HSE06 single point with a core hole, in VASP, from a semilocal warm-up, 5 runs (168 atoms): 356 to 460 s each on 16 vCPUs (AMD EPYC, Intel Xeon).", "PBEsol single points without a core hole and with each, in VASP, from a semilocal warm-up, 3 runs (168 atoms): 134 to 142 s each on 16 vCPUs (AMD EPYC).", "PBEsol single point without a core hole, in VASP, from a semilocal warm-up (168 atoms): 57 s on 16 vCPUs (AMD EPYC)."]}